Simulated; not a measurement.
{"formula": "LaPN2", "space_group": "C2/c", "property": "infrared spectrum", "method": {"name": "r²SCAN, from the harmonic vibrations at Γ and the Born charges", "program": "dft", "known_error": "In our tests of r²SCAN on 200 measured infrared and Raman lines of 41 crystals, half of the frequencies were within 1.6% and nine in ten within 7%, soft ones worst, but no intensity was compared with a measurement."}, "notes": ["By symmetry, the optical modes are 5Ag + 7Bg, seen in Raman spectra alone; and 4Au + 5Bu, seen in infrared spectra alone.", "Only a few kinds of bond are examined in naming a mode's motion, so it may also stretch others.", "The lines are at their harmonic, transverse frequencies. Stability away from Γ wasn't calculated. Intensities are areas, averaged over directions and for a mole of the formula as it's written. A relative one has the largest as 100, and is null where symmetry forbids the line. Brackets give the direction of the field that is absorbed. Only the main shares of the kinetic energy are given."], "values": {"infrared_active_lines": 9, "strongest_line_cm-1": 970, "its_intensity_km_per_mol": 2275, "total_intensity_km_per_mol": 4602, "highest_polar_longitudinal_frequency_cm-1": 1089, "lines": [{"frequency_cm-1": 87, "symmetry": "Bg", "relative_intensity": null, "raman_active": true, "kinetic_energy": "La 71%, P 23%"}, {"frequency_cm-1": 95, "symmetry": "Ag", "relative_intensity": null, "raman_active": true, "kinetic_energy": "La 80%"}, {"frequency_cm-1": 133, "symmetry": "Bu (⊥ b)", "relative_intensity": 5, "raman_active": false, "kinetic_energy": "P 72%, La 23%"}, {"frequency_cm-1": 149, "symmetry": "Bg", "relative_intensity": null, "raman_active": true, "kinetic_energy": "La 70%, P 20%"}, {"frequency_cm-1": 161, "symmetry": "Bg", "relative_intensity": null, "raman_active": true, "kinetic_energy": "P 72%, La 24%"}, {"frequency_cm-1": 189, "symmetry": "Bg", "relative_intensity": null, "raman_active": true, "kinetic_energy": "P 36%, La 34%, N 31%"}, {"frequency_cm-1": 196, "symmetry": "Ag", "relative_intensity": null, "raman_active": true, "kinetic_energy": "N 46%, P 34%, La 19%", "motion": "shifts PN₂ groups"}, {"frequency_cm-1": 202, "symmetry": "Bu (⊥ b)", "relative_intensity": 11, "raman_active": false, "kinetic_energy": "P 44%, N 31%, La 25%", "motion": "shifts PN₂ groups"}, {"frequency_cm-1": 214, "symmetry": "Au (∥ b)", "relative_intensity": 18, "raman_active": false, "kinetic_energy": "N 39%, P 32%, La 30%", "motion": "shifts PN₂ groups"}, {"frequency_cm-1": 242, "symmetry": "Bu (⊥ b)", "relative_intensity": 16, "raman_active": false, "kinetic_energy": "N 94%", "motion": "turns PN₂ groups"}, {"frequency_cm-1": 249, "symmetry": "Bg", "relative_intensity": null, "raman_active": true, "kinetic_energy": "N 95%", "motion": "turns PN₂ groups"}, {"frequency_cm-1": 277, "symmetry": "Bu (⊥ b)", "relative_intensity": 26, "raman_active": false, "kinetic_energy": "N 82%", "motion": "turns PN₂ groups"}, {"frequency_cm-1": 301, "symmetry": "Ag", "relative_intensity": null, "raman_active": true, "kinetic_energy": "N 92%", "motion": "turns PN₂ groups"}, {"frequency_cm-1": 324, "symmetry": "Bg", "relative_intensity": null, "raman_active": true, "kinetic_energy": "N 92%", "motion": "turns PN₂ groups"}, {"frequency_cm-1": 376, "symmetry": "Au (∥ b)", "relative_intensity": 1, "raman_active": false, "kinetic_energy": "N 100%", "motion": "turns PN₂ groups"}, {"frequency_cm-1": 541, "symmetry": "Au (∥ b)", "relative_intensity": 12, "raman_active": false, "kinetic_energy": "N 67%, P 33%", "motion": "bends PN₂ groups"}, {"frequency_cm-1": 543, "symmetry": "Ag", "relative_intensity": null, "raman_active": true, "kinetic_energy": "N 71%, P 29%", "motion": "bends PN₂ groups"}, {"frequency_cm-1": 961, "symmetry": "Au (∥ b)", "relative_intensity": 13, "raman_active": false, "kinetic_energy": "N 81%, P 19%", "motion": "stretches P–N symmetrically"}, {"frequency_cm-1": 970, "symmetry": "Bu (⊥ b)", "relative_intensity": 100, "raman_active": false, "kinetic_energy": "N 59%, P 41%", "motion": "stretches P–N antisymmetrically"}, {"frequency_cm-1": 972, "symmetry": "Ag", "relative_intensity": null, "raman_active": true, "kinetic_energy": "N 81%, P 19%", "motion": "stretches P–N symmetrically"}, {"frequency_cm-1": 990, "symmetry": "Bg", "relative_intensity": null, "raman_active": true, "kinetic_energy": "N 61%, P 39%", "motion": "stretches P–N antisymmetrically"}]}, "structure": {"cell": {"a": 7.014, "b": 6.366, "c": 6.986, "beta": 116.06}, "sites": [["La", "4e", 0, 0.1502, 0.25], ["P", "4e", 0, 0.656, 0.25], ["N", "8f", 0.1208, 0.2094, 0.6435]], "relaxed_in": "r²SCAN", "starting_structure": "a calculated one from the Open Quantum Materials Database"}, "ground_state": {"method": "r²SCAN", "program": "dft", "energy_above_hull_meV_per_atom": 203, "magnetic_order": "none"}, "notes_on_the_results": {"notes": ["The Born charges, as means over directions and each element's atoms, are 4.19 for La, 1.48 for P and −2.84 for N. A line's dipole needn't follow from the mean Born charges, since their principal values run from −0.22 to 3.65 for P and from −4.19 to −1.92 for N.", "The remaining notes are on the crystal's structure and ground state.", "At its size, the gap in r²SCAN is typically 20 to 40% too narrow, by our tests, and can be under half the real one."]}, "run_times": {"this_property": ["r²SCAN DFPT Γ-point phonons, permittivity and Born charges with their ground state (8 atoms, 128 k-points, further k-points of its own for the field's response): 33 s on 16 vCPUs (Intel Xeon)."]}}